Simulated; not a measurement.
{"material": "amorphous Sr₀.₈Ti₀.₂O₁.₂ on GaN", "family": "amorphous insulators on GaN and silicon carbide", "design": {"channel": "GaN", "host": "Sr", "guest": "Ti", "share": 0.2, "nitrogen": 0}, "what": "one periodic stack of amorphous Sr₀.₈Ti₀.₂O₁.₂ and GaN(0001), with two interfaces", "formula": "Ga120Sr40Ti10H18N120O69", "method": "Quenched from the melt with the learned potential PET-MAD, and partly relaxed in r²SCAN with the channel's inner planes held. The barriers use this stack's line-up, HSE06 edges for the channel, and dielectric-dependent PBE0 edges for the vibrating glass. The channel is two mirrored halves, whose backs are capped with hydrogen and face each other across a gap.", "check_against_measurements": {"summary": "Barriers for holes were compared with 18 photoemission values from three groups, mostly of simple oxides on GaN. A change of insulator within one group's values was 0.63 eV off, against 1.03 eV for predicting no change, but among the metal oxides alone it was hardly better than predicting no change. Barriers for electrons failed the same check (1.6 eV off, no better than no change), and oxynitrides, the interface's own dipole and the other properties are unchecked.", "properties": {"barrier for holes": {"bar": "missed, with an error in a change of 0.63 eV, where 0.5 was allowed and predicting no change gives 1.03", "least_change_taken_as_resolved": "0.65 eV"}}, "failed": {"barrier for electrons": "an error in a change of 1.63 eV, against a bar of 0.50 and 1.60 for predicting no change"}}, "known_limit": "Against 12 measured cases on GaN and SiC, ten of this method's conduction edges were within about 0.8 eV, as often high as low. MgO's was about 3 eV too low, and that of an oxide of Al and Ti 1.5 eV too high. So a change in the barrier for electrons between insulators was no better than predicting none.", "caveats": ["By our own rule, a cell is partly crystallised if its cations' strongest Bragg peak is over half a perfect crystal's. Glassy ones have 0.15 to 0.4 of it, and some lie between.", "The hybrid's gaps of these glasses can miss those of real films by about 2 eV either way. Silica's is 9.9 eV against a measured 8.9 (Afanas'ev and Stesmans, 2000), and MgO's barriers on GaN are 2.3 eV for holes and 0.1 for electrons, against a measured 1.2 and 2.8 (Supardan and colleagues, 2019)."], "quench_ps": 13.8, "partly_crystallised": false, "strongest_bragg_peak_of_the_cations": 0.233, "barriers_ev": {"electrons": 1.73, "holes": 0.148}, "r2scan_gap_at_one_k_point_ev": 1.556, "largest_force_left_ev_angstrom": 0.045, "structure_from_learned_potential": {"lattice_angstrom": [[9.567, 5.524, 0.0], [-9.567, 5.524, 0.0], [0.0, 0.0, 50.648]], "sites_fractional": [["Ga", 0.9856, 0.4824, 0.5513], ["Ga", 0.1584, 0.8243, 0.5543], ["Ga", 0.9992, 0.9987, 0.5547], ["Ga", 0.1732, 0.3283, 0.5574], ["Ga", 0.3299, 0.6624, 0.558], ["Ga", 0.3374, 0.1655, 0.5566], ["Ga", 0.5053, 0.5009, 0.553], ["Ga", 0.665, 0.828, 0.5543], ["Ga", 0.5059, 0.0022, 0.5566], ["Ga", 0.6668, 0.333, 0.5428], ["Ga", 0.8306, 0.6652, 0.5532], ["Ga", 0.8388, 0.1879, 0.5543], ["N", 0.1598, 0.656, 0.543], ["N", 0.3326, 0.9939, 0.5435], ["N", 0.1697, 0.1628, 0.5427], ["N", 0.3352, 0.4995, 0.5434], ["N", 0.4961, 0.8301, 0.5433], ["N", 0.4972, 0.33, 0.5397], ["N", 0.6686, 0.6668, 0.5397], ["N", 0.8317, 0.0074, 0.5443], ["N", 0.6662, 0.1642, 0.5397], ["N", 0.8328, 0.5034, 0.5388], ["N", 0.9965, 0.8316, 0.5408], ["N", 0.0131, 0.3313, 0.5399], ["Ga", 0.1673, 0.666, 0.5035], ["Ga", 0.3335, 0.9997, 0.504], ["Ga", 0.1671, 0.1667, 0.5037], ["Ga", 0.3323, 0.5001, 0.5039], ["Ga", 0.4986, 0.8322, 0.504], ["Ga", 0.4959, 0.3326, 0.5013], ["Ga", 0.667, 0.6668, 0.502], ["Ga", 0.8334, 0.0009, 0.5039], ["Ga", 0.6663, 0.1624, 0.5012], ["Ga", 0.8361, 0.5038, 0.5005], ["Ga", 0.0, 0.8337, 0.5026], ["Ga", 0.0025, 0.3323, 0.5021], ["N", 0.0, 0.5, 0.4901], ["N", 0.1667, 0.8333, 0.4901], ["N", 0.0, 0.0, 0.4901], ["N", 0.1667, 0.3333, 0.4901], ["N", 0.3333, 0.6667, 0.4901], ["N", 0.3333, 0.1667, 0.4901], ["N", 0.5, 0.5, 0.4901], ["N", 0.6667, 0.8333, 0.4901], ["N", 0.5, 0.0, 0.4901], ["N", 0.6667, 0.3333, 0.4901], ["N", 0.8333, 0.6667, 0.4901], ["N", 0.8333, 0.1667, 0.4901], ["Ga", 0.0, 0.5, 0.4514], ["Ga", 0.1667, 0.8333, 0.4514], ["Ga", 0.0, 0.0, 0.4514], ["Ga", 0.1667, 0.3333, 0.4514], ["Ga", 0.3333, 0.6667, 0.4514], ["Ga", 0.3333, 0.1667, 0.4514], ["Ga", 0.5, 0.5, 0.4514], ["Ga", 0.6667, 0.8333, 0.4514], ["Ga", 0.5, 0.0, 0.4514], ["Ga", 0.6667, 0.3333, 0.4514], ["Ga", 0.8333, 0.6667, 0.4514], ["Ga", 0.8333, 0.1667, 0.4514], ["N", 0.1667, 0.6667, 0.4388], ["N", 0.3333, 1.0, 0.4388], ["N", 0.1667, 0.1667, 0.4388], ["N", 0.3333, 0.5, 0.4388], ["N", 0.5, 0.8333, 0.4388], ["N", 0.5, 0.3333, 0.4388], ["N", 0.6667, 0.6667, 0.4388], ["N", 0.8333, 1.0, 0.4388], ["N", 0.6667, 0.1667, 0.4388], ["N", 0.8333, 0.5, 0.4388], ["N", 0.0, 0.8333, 0.4388], ["N", 1.0, 0.3333, 0.4388], ["Ga", 0.1667, 0.6667, 0.4001], ["Ga", 0.3333, 1.0, 0.4001], ["Ga", 0.1667, 0.1667, 0.4001], ["Ga", 0.3333, 0.5, 0.4001], ["Ga", 0.5, 0.8333, 0.4001], ["Ga", 0.5, 0.3333, 0.4001], ["Ga", 0.6667, 0.6667, 0.4001], ["Ga", 0.8333, 1.0, 0.4001], ["Ga", 0.6667, 0.1667, 0.4001], ["Ga", 0.8333, 0.5, 0.4001], ["Ga", 0.0, 0.8333, 0.4001], ["Ga", 1.0, 0.3333, 0.4001], ["N", 0.0, 0.5, 0.3875], ["N", 0.1667, 0.8333, 0.3875], ["N", 0.0, 0.0, 0.3875], ["N", 0.1667, 0.3333, 0.3875], ["N", 0.3333, 0.6667, 0.3875], ["N", 0.3333, 0.1667, 0.3875], ["N", 0.5, 0.5, 0.3875], ["N", 0.6667, 0.8333, 0.3875], ["N", 0.5, 0.0, 0.3875], ["N", 0.6667, 0.3333, 0.3875], ["N", 0.8333, 0.6667, 0.3875], ["N", 0.8333, 0.1667, 0.3875], ["Ga", 0.0, 0.5, 0.3489], ["Ga", 0.1667, 0.8333, 0.3489], ["Ga", 0.0, 0.0, 0.3489], ["Ga", 0.1667, 0.3333, 0.3489], ["Ga", 0.3333, 0.6667, 0.3489], ["Ga", 0.3333, 0.1667, 0.3489], ["Ga", 0.5, 0.5, 0.3489], ["Ga", 0.6667, 0.8333, 0.3489], ["Ga", 0.5, 0.0, 0.3489], ["Ga", 0.6667, 0.3333, 0.3489], ["Ga", 0.8333, 0.6667, 0.3489], ["Ga", 0.8333, 0.1667, 0.3489], ["N", 0.1667, 0.6667, 0.3362], ["N", 0.3333, 1.0, 0.3362], ["N", 0.1667, 0.1667, 0.3362], ["N", 0.3333, 0.5, 0.3362], ["N", 0.5, 0.8333, 0.3362], ["N", 0.5, 0.3333, 0.3362], ["N", 0.6667, 0.6667, 0.3362], ["N", 0.8333, 1.0, 0.3362], ["N", 0.6667, 0.1667, 0.3362], ["N", 0.8333, 0.5, 0.3362], ["N", 0.0, 0.8333, 0.3362], ["N", 1.0, 0.3333, 0.3362], ["H", 0.3333, 1.0, 0.3161], ["H", 0.1667, 0.1667, 0.3161], ["H", 0.3333, 0.5, 0.3161], ["H", 0.5, 0.8333, 0.3161], ["H", 0.6667, 0.6667, 0.3161], ["H", 0.6667, 0.1667, 0.3161], ["H", 0.8333, 0.5, 0.3161], ["H", 0.0, 0.8333, 0.3161], ["H", 1.0, 0.3333, 0.3161], ["Ga", 0.9815, 0.4904, 0.9995], ["Ga", 0.1527, 0.823, 0.9971], ["Ga", 0.0067, 0.0189, 0.9973], ["Ga", 0.1672, 0.3406, 0.9985], ["Ga", 0.3365, 0.6688, 0.998], ["Ga", 0.3356, 0.1574, 0.9996], ["Ga", 0.4993, 0.4879, 0.9973], ["Ga", 0.6689, 0.8338, 0.9976], ["Ga", 0.5027, 0.0013, 0.9971], ["Ga", 0.6895, 0.3448, 0.003], ["Ga", 0.8354, 0.6781, 0.0077], ["Ga", 0.8329, 0.1669, 0.0092], ["N", 0.1597, 0.6567, 0.0102], ["N", 0.3284, 0.9856, 0.0118], ["N", 0.1756, 0.1774, 0.012], ["N", 0.3382, 0.5021, 0.0112], ["N", 0.503, 0.8348, 0.0112], ["N", 0.5087, 0.3277, 0.012], ["N", 0.6605, 0.6634, 0.012], ["N", 0.8337, 0.9997, 0.0132], ["N", 0.666, 0.1674, 0.0142], ["N", 0.8392, 0.5161, 0.0167], ["N", 0.0012, 0.8476, 0.0125], ["N", 0.0005, 0.3355, 0.0133], ["Ga", 0.1665, 0.6661, 0.0499], ["Ga", 0.3329, 0.9976, 0.0503], ["Ga", 0.1683, 0.1685, 0.0505], ["Ga", 0.3344, 0.5008, 0.0502], ["Ga", 0.5002, 0.8338, 0.0501], ["Ga", 0.5001, 0.3326, 0.0507], ["Ga", 0.663, 0.6656, 0.0514], ["Ga", 0.8335, 0.9967, 0.0519], ["Ga", 0.6633, 0.1655, 0.0527], ["Ga", 0.8343, 0.5009, 0.054], ["Ga", 0.0035, 0.8377, 0.0516], ["Ga", 0.0033, 0.3361, 0.0523], ["N", 0.0, 0.5, 0.0639], ["N", 0.1667, 0.8333, 0.0639], ["N", 0.0, 0.0, 0.0639], ["N", 0.1667, 0.3333, 0.0639], ["N", 0.3333, 0.6667, 0.0639], ["N", 0.3333, 0.1667, 0.0639], ["N", 0.5, 0.5, 0.0639], ["N", 0.6667, 0.8333, 0.0639], ["N", 0.5, 0.0, 0.0639], ["N", 0.6667, 0.3333, 0.0639], ["N", 0.8333, 0.6667, 0.0639], ["N", 0.8333, 0.1667, 0.0639], ["Ga", 0.0, 0.5, 0.1026], ["Ga", 0.1667, 0.8333, 0.1026], ["Ga", 0.0, 0.0, 0.1026], ["Ga", 0.1667, 0.3333, 0.1026], ["Ga", 0.3333, 0.6667, 0.1026], ["Ga", 0.3333, 0.1667, 0.1026], ["Ga", 0.5, 0.5, 0.1026], ["Ga", 0.6667, 0.8333, 0.1026], ["Ga", 0.5, 0.0, 0.1026], ["Ga", 0.6667, 0.3333, 0.1026], ["Ga", 0.8333, 0.6667, 0.1026], ["Ga", 0.8333, 0.1667, 0.1026], ["N", 0.1667, 0.6667, 0.1152], ["N", 0.3333, 1.0, 0.1152], ["N", 0.1667, 0.1667, 0.1152], ["N", 0.3333, 0.5, 0.1152], ["N", 0.5, 0.8333, 0.1152], ["N", 0.5, 0.3333, 0.1152], ["N", 0.6667, 0.6667, 0.1152], ["N", 0.8333, 1.0, 0.1152], ["N", 0.6667, 0.1667, 0.1152], ["N", 0.8333, 0.5, 0.1152], ["N", 0.0, 0.8333, 0.1152], ["N", 1.0, 0.3333, 0.1152], ["Ga", 0.1667, 0.6667, 0.1538], ["Ga", 0.3333, 1.0, 0.1538], ["Ga", 0.1667, 0.1667, 0.1538], ["Ga", 0.3333, 0.5, 0.1538], ["Ga", 0.5, 0.8333, 0.1538], ["Ga", 0.5, 0.3333, 0.1538], ["Ga", 0.6667, 0.6667, 0.1538], ["Ga", 0.8333, 1.0, 0.1538], ["Ga", 0.6667, 0.1667, 0.1538], ["Ga", 0.8333, 0.5, 0.1538], ["Ga", 0.0, 0.8333, 0.1538], ["Ga", 1.0, 0.3333, 0.1538], ["N", 0.0, 0.5, 0.1665], ["N", 0.1667, 0.8333, 0.1665], ["N", 0.0, 0.0, 0.1665], ["N", 0.1667, 0.3333, 0.1665], ["N", 0.3333, 0.6667, 0.1665], ["N", 0.3333, 0.1667, 0.1665], ["N", 0.5, 0.5, 0.1665], ["N", 0.6667, 0.8333, 0.1665], ["N", 0.5, 0.0, 0.1665], ["N", 0.6667, 0.3333, 0.1665], ["N", 0.8333, 0.6667, 0.1665], ["N", 0.8333, 0.1667, 0.1665], ["Ga", 0.0, 0.5, 0.2051], ["Ga", 0.1667, 0.8333, 0.2051], ["Ga", 0.0, 0.0, 0.2051], ["Ga", 0.1667, 0.3333, 0.2051], ["Ga", 0.3333, 0.6667, 0.2051], ["Ga", 0.3333, 0.1667, 0.2051], ["Ga", 0.5, 0.5, 0.2051], ["Ga", 0.6667, 0.8333, 0.2051], ["Ga", 0.5, 0.0, 0.2051], ["Ga", 0.6667, 0.3333, 0.2051], ["Ga", 0.8333, 0.6667, 0.2051], ["Ga", 0.8333, 0.1667, 0.2051], ["N", 0.1667, 0.6667, 0.2178], ["N", 0.3333, 1.0, 0.2178], ["N", 0.1667, 0.1667, 0.2178], ["N", 0.3333, 0.5, 0.2178], ["N", 0.5, 0.8333, 0.2178], ["N", 0.5, 0.3333, 0.2178], ["N", 0.6667, 0.6667, 0.2178], ["N", 0.8333, 1.0, 0.2178], ["N", 0.6667, 0.1667, 0.2178], ["N", 0.8333, 0.5, 0.2178], ["N", 0.0, 0.8333, 0.2178], ["N", 1.0, 0.3333, 0.2178], ["H", 0.3333, 1.0, 0.2379], ["H", 0.1667, 0.1667, 0.2379], ["H", 0.3333, 0.5, 0.2379], ["H", 0.5, 0.8333, 0.2379], ["H", 0.6667, 0.6667, 0.2379], ["H", 0.6667, 0.1667, 0.2379], ["H", 0.8333, 0.5, 0.2379], ["H", 0.0, 0.8333, 0.2379], ["H", 1.0, 0.3333, 0.2379], ["O", 0.5151, 0.6528, 0.635], ["O", 0.4449, 0.7777, 0.7456], ["O", 0.8411, 0.8612, 0.8552], ["O", 0.1223, 0.7985, 0.5901], ["O", 0.4037, 0.8414, 0.6454], ["O", 0.7906, 0.5828, 0.841], ["O", 0.1998, 0.7743, 0.7601], ["O", 0.334, 0.1259, 0.9647], ["O", 0.3635, 0.2131, 0.7527], ["Sr", 0.7837, 0.0845, 0.945], ["Sr", 0.2634, 0.2544, 0.9401], ["O", 0.9953, 0.9661, 0.5909], ["Sr", 0.4132, 0.7382, 0.7969], ["O", 0.2377, 0.7139, 0.8329], ["O", 0.115, 0.9059, 0.9065], ["Sr", 0.2955, 0.9239, 0.9364], ["O", 0.5527, 0.4357, 0.701], ["Sr", 0.7264, 0.6953, 0.8048], ["Sr", 0.6732, 0.6429, 0.6728], ["O", 0.8663, 0.3493, 0.5786], ["O", 0.213, 0.537, 0.6477], ["O", 0.6492, 0.1977, 0.768], ["Sr", 0.4147, 0.0169, 0.752], ["Sr", 0.0197, 0.7443, 0.7299], ["Sr", 0.1922, 0.3003, 0.7619], ["O", 0.0142, 0.0755, 0.9633], ["O", 0.7154, 0.0355, 0.6681], ["O", 0.808, 0.3321, 0.647], ["O", 0.6579, 0.8646, 0.7968], ["Sr", 0.5804, 0.6546, 0.934], ["O", 0.6638, 0.2783, 0.8326], ["Sr", 0.9175, 0.0227, 0.6983], ["O", 0.3718, 0.5396, 0.8434], ["Ti", 0.2605, 0.6565, 0.7417], ["Sr", 0.0182, 0.0464, 0.8206], ["O", 0.6569, 0.7777, 0.5889], ["O", 0.2164, 0.7146, 0.7086], ["O", 0.1568, 0.926, 0.8376], ["Sr", 0.824, 0.9631, 0.7611], ["O", 0.3392, 0.4997, 0.9168], ["O", 0.2665, 0.4996, 0.7254], ["O", 0.0934, 0.8956, 0.6363], ["Sr", 0.6678, 0.3287, 0.605], ["O", 0.4995, 0.4519, 0.9623], ["O", 0.7779, 0.629, 0.9102], ["Sr", 0.0871, 0.4649, 0.6933], ["O", 0.1425, 0.2417, 0.8602], ["O", 0.1408, 0.5833, 0.9167], ["O", 0.3895, 0.9433, 0.8692], ["Sr", 0.9394, 0.8681, 0.9368], ["O", 0.5441, 0.4905, 0.5875], ["Sr", 0.5973, 0.1783, 0.8782], ["O", 0.0946, 0.9573, 0.7039], ["O", 0.9498, 0.1949, 0.7966], ["Sr", 0.1022, 0.433, 0.8173], ["O", 0.4542, 0.0713, 0.7033], ["Sr", 0.9066, 0.5204, 0.9304], ["Sr", 0.33, 0.9814, 0.6139], ["Sr", 0.4895, 0.2805, 0.7965], ["O", 0.5526, 0.0422, 0.5916], ["O", 0.9499, 0.4378, 0.8553], ["Ti", 0.2375, 0.537, 0.9394], ["O", 0.1682, 0.317, 0.5938], ["Sr", 0.652, 0.9332, 0.62], ["Ti", 0.7511, 0.9227, 0.8768], ["Sr", 0.2372, 0.9124, 0.6758], ["O", 0.208, 0.5367, 0.7747], ["O", 0.9748, 0.1722, 0.7358], ["O", 0.7775, 0.2721, 0.915], ["O", 0.9182, 0.482, 0.8012], ["Sr", 0.2509, 0.0919, 0.8783], ["O", 0.5509, 0.0388, 0.9624], ["Sr", 0.5156, 0.8833, 0.6961], ["Ti", 0.8506, 0.1939, 0.6532], ["Sr", 0.3078, 0.2011, 0.7067], ["O", 0.6041, 0.5147, 0.7728], ["O", 0.3495, 0.169, 0.6526], ["O", 0.3529, 0.6833, 0.9609], ["Ti", 0.31, 0.901, 0.8368], ["Ti", 0.3582, 0.6719, 0.6308], ["Sr", 0.6935, 0.0934, 0.8105], ["O", 0.8258, 0.3898, 0.9738], ["Sr", 0.3823, 0.3652, 0.6218], ["O", 0.713, 0.8422, 0.963], ["Sr", 0.0657, 0.7381, 0.7978], ["O", 0.5851, 0.7673, 0.8877], ["O", 0.6332, 0.4865, 0.6345], ["Sr", 0.5208, 0.5946, 0.735], ["O", 0.3075, 0.6546, 0.5951], ["Sr", 0.9046, 0.3291, 0.7597], ["O", 0.373, 0.1877, 0.5918], ["O", 0.828, 0.6434, 0.5903], ["Sr", 0.6103, 0.5611, 0.8723], ["Sr", 0.0471, 0.4236, 0.6121], ["O", 0.8141, 0.7772, 0.6316], ["O", 0.696, 0.8031, 0.7103], ["Sr", 0.6541, 0.3828, 0.7394], ["Sr", 0.5752, 0.2634, 0.9458], ["O", 0.9058, 0.4868, 0.7251], ["Ti", 0.9806, 0.8157, 0.6087], ["O", 0.0169, 0.2348, 0.6685], ["O", 0.8777, 0.1464, 0.6209], ["Sr", 0.3362, 0.6768, 0.8773], ["O", 0.4412, 0.3205, 0.8549], ["O", 0.7427, 0.0673, 0.8613], ["O", 0.942, 0.8554, 0.7841], ["O", 0.4204, 0.9746, 0.8079], ["O", 0.4245, 0.1808, 0.9107], ["Sr", 0.9486, 0.2626, 0.8841], ["Sr", 0.9716, 0.7503, 0.8725], ["Ti", 0.6689, 0.6396, 0.6105], ["Ti", 0.3077, 0.3515, 0.8422], ["O", 0.263, 0.2846, 0.8089], ["O", 0.0833, 0.7768, 0.9634], ["Sr", 0.0819, 0.1187, 0.6286], ["Sr", 0.5817, 0.2716, 0.672], ["O", 0.859, 0.0108, 0.9059], ["Ti", 0.8248, 0.4415, 0.8325], ["O", 0.1521, 0.3859, 0.9627]]}, "structure_after_r2scan": {"lattice_angstrom": [[9.567, 5.524, 0.0], [-9.567, 5.524, 0.0], [0.0, 0.0, 50.648]], "sites_fractional": [["Ga", 0.9854, 0.4825, 0.5517], ["Ga", 0.158, 0.8241, 0.5544], ["Ga", 0.9993, 0.9984, 0.5548], ["Ga", 0.1721, 0.3274, 0.5574], ["Ga", 0.329, 0.6613, 0.5579], ["Ga", 0.3375, 0.1656, 0.5565], ["Ga", 0.5051, 0.5008, 0.5531], ["Ga", 0.6645, 0.8274, 0.5545], ["Ga", 0.5049, 0.0012, 0.5565], ["Ga", 0.6679, 0.3332, 0.5441], ["Ga", 0.8306, 0.6654, 0.5533], ["Ga", 0.8379, 0.1862, 0.5542], ["N", 0.1595, 0.6558, 0.5429], ["N", 0.3321, 0.9936, 0.5432], ["N", 0.1693, 0.1626, 0.5425], ["N", 0.3346, 0.4987, 0.5432], ["N", 0.4957, 0.8292, 0.5432], ["N", 0.4985, 0.3304, 0.5398], ["N", 0.6687, 0.6667, 0.5397], ["N", 0.8318, 0.0067, 0.5441], ["N", 0.6661, 0.1641, 0.5397], ["N", 0.8331, 0.5036, 0.5388], ["N", 0.9962, 0.8316, 0.5408], ["N", 0.0117, 0.331, 0.54], ["Ga", 0.167, 0.6658, 0.5037], ["Ga", 0.3334, 0.9995, 0.5042], ["Ga", 0.1671, 0.1666, 0.5039], ["Ga", 0.3322, 0.4999, 0.5041], ["Ga", 0.4986, 0.8321, 0.5041], ["Ga", 0.4965, 0.3327, 0.5016], ["Ga", 0.6671, 0.6669, 0.5022], ["Ga", 0.8333, 0.0009, 0.5041], ["Ga", 0.6662, 0.1629, 0.5014], ["Ga", 0.8357, 0.5035, 0.5008], ["Ga", 0.9998, 0.8337, 0.5028], ["Ga", 0.0025, 0.3324, 0.5023], ["N", 0.0, 0.5, 0.4901], ["N", 0.1667, 0.8333, 0.4901], ["N", 0.0, 0.0, 0.4901], ["N", 0.1667, 0.3333, 0.4901], ["N", 0.3333, 0.6667, 0.4901], ["N", 0.3333, 0.1667, 0.4901], ["N", 0.5, 0.5, 0.4901], ["N", 0.6667, 0.8333, 0.4901], ["N", 0.5, 0.0, 0.4901], ["N", 0.6667, 0.3333, 0.4901], ["N", 0.8333, 0.6667, 0.4901], ["N", 0.8333, 0.1667, 0.4901], ["Ga", 0.0, 0.5, 0.4514], ["Ga", 0.1667, 0.8333, 0.4514], ["Ga", 0.0, 0.0, 0.4514], ["Ga", 0.1667, 0.3333, 0.4514], ["Ga", 0.3333, 0.6667, 0.4514], ["Ga", 0.3333, 0.1667, 0.4514], ["Ga", 0.5, 0.5, 0.4514], ["Ga", 0.6667, 0.8333, 0.4514], ["Ga", 0.5, 0.0, 0.4514], ["Ga", 0.6667, 0.3333, 0.4514], ["Ga", 0.8333, 0.6667, 0.4514], ["Ga", 0.8333, 0.1667, 0.4514], ["N", 0.1667, 0.6667, 0.4388], ["N", 0.3333, 1.0, 0.4388], ["N", 0.1667, 0.1667, 0.4388], ["N", 0.3333, 0.5, 0.4388], ["N", 0.5, 0.8333, 0.4388], ["N", 0.5, 0.3333, 0.4388], ["N", 0.6667, 0.6667, 0.4388], ["N", 0.8333, 1.0, 0.4388], ["N", 0.6667, 0.1667, 0.4388], ["N", 0.8333, 0.5, 0.4388], ["N", 0.0, 0.8333, 0.4388], ["N", 1.0, 0.3333, 0.4388], ["Ga", 0.1667, 0.6667, 0.4001], ["Ga", 0.3333, 1.0, 0.4001], ["Ga", 0.1667, 0.1667, 0.4001], ["Ga", 0.3333, 0.5, 0.4001], ["Ga", 0.5, 0.8333, 0.4001], ["Ga", 0.5, 0.3333, 0.4001], ["Ga", 0.6667, 0.6667, 0.4001], ["Ga", 0.8333, 1.0, 0.4001], ["Ga", 0.6667, 0.1667, 0.4001], ["Ga", 0.8333, 0.5, 0.4001], ["Ga", 0.0, 0.8333, 0.4001], ["Ga", 1.0, 0.3333, 0.4001], ["N", 0.0, 0.5, 0.3875], ["N", 0.1667, 0.8333, 0.3875], ["N", 0.0, 0.0, 0.3875], ["N", 0.1667, 0.3333, 0.3875], ["N", 0.3333, 0.6667, 0.3875], ["N", 0.3333, 0.1667, 0.3875], ["N", 0.5, 0.5, 0.3875], ["N", 0.6667, 0.8333, 0.3875], ["N", 0.5, 0.0, 0.3875], ["N", 0.6667, 0.3333, 0.3875], ["N", 0.8333, 0.6667, 0.3875], ["N", 0.8333, 0.1667, 0.3875], ["Ga", 0.0, 0.5, 0.3489], ["Ga", 0.1667, 0.8333, 0.3489], ["Ga", 0.0, 0.0, 0.3489], ["Ga", 0.1667, 0.3333, 0.3489], ["Ga", 0.3333, 0.6667, 0.3489], ["Ga", 0.3333, 0.1667, 0.3489], ["Ga", 0.5, 0.5, 0.3489], ["Ga", 0.6667, 0.8333, 0.3489], ["Ga", 0.5, 0.0, 0.3489], ["Ga", 0.6667, 0.3333, 0.3489], ["Ga", 0.8333, 0.6667, 0.3489], ["Ga", 0.8333, 0.1667, 0.3489], ["N", 0.1667, 0.6667, 0.3362], ["N", 0.3333, 1.0, 0.3362], ["N", 0.1667, 0.1667, 0.3362], ["N", 0.3333, 0.5, 0.3362], ["N", 0.5, 0.8333, 0.3362], ["N", 0.5, 0.3333, 0.3362], ["N", 0.6667, 0.6667, 0.3362], ["N", 0.8333, 1.0, 0.3362], ["N", 0.6667, 0.1667, 0.3362], ["N", 0.8333, 0.5, 0.3362], ["N", 0.0, 0.8333, 0.3362], ["N", 1.0, 0.3333, 0.3362], ["H", 0.3333, 1.0, 0.3161], ["H", 0.1667, 0.1667, 0.3161], ["H", 0.3333, 0.5, 0.3161], ["H", 0.5, 0.8333, 0.3161], ["H", 0.6667, 0.6667, 0.3161], ["H", 0.6667, 0.1667, 0.3161], ["H", 0.8333, 0.5, 0.3161], ["H", 0.0, 0.8333, 0.3161], ["H", 1.0, 0.3333, 0.3161], ["Ga", 0.9812, 0.4913, 0.9992], ["Ga", 0.1521, 0.8245, 0.9968], ["Ga", 0.0056, 0.02, 0.9973], ["Ga", 0.1658, 0.3419, 0.9984], ["Ga", 0.3364, 0.6696, 0.9979], ["Ga", 0.3339, 0.1587, 0.9994], ["Ga", 0.4987, 0.4891, 0.9972], ["Ga", 0.6679, 0.8345, 0.9978], ["Ga", 0.5006, 0.0015, 0.9969], ["Ga", 0.6888, 0.3449, 0.0026], ["Ga", 0.8358, 0.6785, 0.0069], ["Ga", 0.8328, 0.1679, 0.0087], ["N", 0.1598, 0.6582, 0.0101], ["N", 0.3275, 0.9872, 0.0117], ["N", 0.1746, 0.1789, 0.012], ["N", 0.3374, 0.5027, 0.0113], ["N", 0.5021, 0.8358, 0.0113], ["N", 0.5082, 0.3284, 0.0119], ["N", 0.6609, 0.664, 0.012], ["N", 0.833, 0.0006, 0.0133], ["N", 0.6656, 0.1678, 0.014], ["N", 0.8388, 0.5162, 0.0164], ["N", 0.0009, 0.8485, 0.0125], ["N", 0.9998, 0.3367, 0.0133], ["Ga", 0.1663, 0.6661, 0.0496], ["Ga", 0.3326, 0.9976, 0.0501], ["Ga", 0.1682, 0.1688, 0.0504], ["Ga", 0.3342, 0.5008, 0.05], ["Ga", 0.5, 0.834, 0.05], ["Ga", 0.5002, 0.3326, 0.0505], ["Ga", 0.6633, 0.6656, 0.0511], ["Ga", 0.8334, 0.9971, 0.0518], ["Ga", 0.6632, 0.1655, 0.0524], ["Ga", 0.8343, 0.5012, 0.0536], ["Ga", 0.0031, 0.8377, 0.0513], ["Ga", 0.0031, 0.3362, 0.0522], ["N", 0.0, 0.5, 0.0639], ["N", 0.1667, 0.8333, 0.0639], ["N", 0.0, 0.0, 0.0639], ["N", 0.1667, 0.3333, 0.0639], ["N", 0.3333, 0.6667, 0.0639], ["N", 0.3333, 0.1667, 0.0639], ["N", 0.5, 0.5, 0.0639], ["N", 0.6667, 0.8333, 0.0639], ["N", 0.5, 0.0, 0.0639], ["N", 0.6667, 0.3333, 0.0639], ["N", 0.8333, 0.6667, 0.0639], ["N", 0.8333, 0.1667, 0.0639], ["Ga", 0.0, 0.5, 0.1026], ["Ga", 0.1667, 0.8333, 0.1026], ["Ga", 0.0, 0.0, 0.1026], ["Ga", 0.1667, 0.3333, 0.1026], ["Ga", 0.3333, 0.6667, 0.1026], ["Ga", 0.3333, 0.1667, 0.1026], ["Ga", 0.5, 0.5, 0.1026], ["Ga", 0.6667, 0.8333, 0.1026], ["Ga", 0.5, 0.0, 0.1026], ["Ga", 0.6667, 0.3333, 0.1026], ["Ga", 0.8333, 0.6667, 0.1026], ["Ga", 0.8333, 0.1667, 0.1026], ["N", 0.1667, 0.6667, 0.1152], ["N", 0.3333, 1.0, 0.1152], ["N", 0.1667, 0.1667, 0.1152], ["N", 0.3333, 0.5, 0.1152], ["N", 0.5, 0.8333, 0.1152], ["N", 0.5, 0.3333, 0.1152], ["N", 0.6667, 0.6667, 0.1152], ["N", 0.8333, 1.0, 0.1152], ["N", 0.6667, 0.1667, 0.1152], ["N", 0.8333, 0.5, 0.1152], ["N", 0.0, 0.8333, 0.1152], ["N", 1.0, 0.3333, 0.1152], ["Ga", 0.1667, 0.6667, 0.1538], ["Ga", 0.3333, 1.0, 0.1538], ["Ga", 0.1667, 0.1667, 0.1538], ["Ga", 0.3333, 0.5, 0.1538], ["Ga", 0.5, 0.8333, 0.1538], ["Ga", 0.5, 0.3333, 0.1538], ["Ga", 0.6667, 0.6667, 0.1538], ["Ga", 0.8333, 1.0, 0.1538], ["Ga", 0.6667, 0.1667, 0.1538], ["Ga", 0.8333, 0.5, 0.1538], ["Ga", 0.0, 0.8333, 0.1538], ["Ga", 1.0, 0.3333, 0.1538], ["N", 0.0, 0.5, 0.1665], ["N", 0.1667, 0.8333, 0.1665], ["N", 0.0, 0.0, 0.1665], ["N", 0.1667, 0.3333, 0.1665], ["N", 0.3333, 0.6667, 0.1665], ["N", 0.3333, 0.1667, 0.1665], ["N", 0.5, 0.5, 0.1665], ["N", 0.6667, 0.8333, 0.1665], ["N", 0.5, 0.0, 0.1665], ["N", 0.6667, 0.3333, 0.1665], ["N", 0.8333, 0.6667, 0.1665], ["N", 0.8333, 0.1667, 0.1665], ["Ga", 0.0, 0.5, 0.2051], ["Ga", 0.1667, 0.8333, 0.2051], ["Ga", 0.0, 0.0, 0.2051], ["Ga", 0.1667, 0.3333, 0.2051], ["Ga", 0.3333, 0.6667, 0.2051], ["Ga", 0.3333, 0.1667, 0.2051], ["Ga", 0.5, 0.5, 0.2051], ["Ga", 0.6667, 0.8333, 0.2051], ["Ga", 0.5, 0.0, 0.2051], ["Ga", 0.6667, 0.3333, 0.2051], ["Ga", 0.8333, 0.6667, 0.2051], ["Ga", 0.8333, 0.1667, 0.2051], ["N", 0.1667, 0.6667, 0.2178], ["N", 0.3333, 1.0, 0.2178], ["N", 0.1667, 0.1667, 0.2178], ["N", 0.3333, 0.5, 0.2178], ["N", 0.5, 0.8333, 0.2178], ["N", 0.5, 0.3333, 0.2178], ["N", 0.6667, 0.6667, 0.2178], ["N", 0.8333, 1.0, 0.2178], ["N", 0.6667, 0.1667, 0.2178], ["N", 0.8333, 0.5, 0.2178], ["N", 0.0, 0.8333, 0.2178], ["N", 1.0, 0.3333, 0.2178], ["H", 0.3333, 1.0, 0.2379], ["H", 0.1667, 0.1667, 0.2379], ["H", 0.3333, 0.5, 0.2379], ["H", 0.5, 0.8333, 0.2379], ["H", 0.6667, 0.6667, 0.2379], ["H", 0.6667, 0.1667, 0.2379], ["H", 0.8333, 0.5, 0.2379], ["H", 0.0, 0.8333, 0.2379], ["H", 1.0, 0.3333, 0.2379], ["O", 0.5118, 0.652, 0.6344], ["O", 0.4328, 0.7784, 0.7458], ["O", 0.8278, 0.8623, 0.8558], ["O", 0.1221, 0.8003, 0.5899], ["O", 0.3971, 0.8368, 0.6447], ["O", 0.781, 0.5858, 0.8423], ["O", 0.184, 0.7733, 0.7591], ["O", 0.3285, 0.1284, 0.9645], ["O", 0.358, 0.2193, 0.7521], ["Sr", 0.7754, 0.0864, 0.9451], ["Sr", 0.2558, 0.2532, 0.9393], ["O", 0.9956, 0.9672, 0.5909], ["Sr", 0.398, 0.7378, 0.7976], ["O", 0.2197, 0.7147, 0.8333], ["O", 0.1076, 0.9174, 0.9065], ["Sr", 0.2883, 0.9288, 0.935], ["O", 0.5431, 0.4346, 0.7007], ["Sr", 0.7114, 0.6983, 0.8062], ["Sr", 0.6666, 0.6418, 0.6728], ["O", 0.8633, 0.349, 0.5786], ["O", 0.2098, 0.5311, 0.6476], ["O", 0.6366, 0.2003, 0.7688], ["Sr", 0.4026, 0.018, 0.7526], ["Sr", 0.0104, 0.7372, 0.7273], ["Sr", 0.1842, 0.3047, 0.7614], ["O", 0.0097, 0.0779, 0.9636], ["O", 0.7038, 0.0357, 0.6681], ["O", 0.8049, 0.3308, 0.6468], ["O", 0.6419, 0.8659, 0.7973], ["Sr", 0.5728, 0.6577, 0.9341], ["O", 0.6524, 0.2814, 0.833], ["Sr", 0.9063, 0.0209, 0.6995], ["O", 0.3595, 0.5451, 0.8417], ["Ti", 0.2488, 0.6561, 0.7419], ["Sr", 0.0058, 0.0503, 0.8218], ["O", 0.6564, 0.7795, 0.589], ["O", 0.2057, 0.7106, 0.708], ["O", 0.1453, 0.931, 0.8385], ["Sr", 0.8186, 0.9763, 0.7639], ["O", 0.3317, 0.4989, 0.9169], ["O", 0.2593, 0.5011, 0.7257], ["O", 0.0918, 0.8937, 0.6361], ["Sr", 0.665, 0.3268, 0.6061], ["O", 0.4981, 0.4545, 0.9622], ["O", 0.7722, 0.6318, 0.9109], ["Sr", 0.0794, 0.4599, 0.6937], ["O", 0.1337, 0.249, 0.8603], ["O", 0.1382, 0.5888, 0.9174], ["O", 0.3769, 0.9431, 0.8698], ["Sr", 0.9302, 0.8696, 0.9366], ["O", 0.5417, 0.491, 0.5875], ["Sr", 0.5882, 0.1772, 0.8781], ["O", 0.0856, 0.9575, 0.7029], ["O", 0.9323, 0.1931, 0.7966], ["Sr", 0.0878, 0.4337, 0.817], ["O", 0.4442, 0.0711, 0.7036], ["Sr", 0.9002, 0.5195, 0.9297], ["Sr", 0.3283, 0.9835, 0.6144], ["Sr", 0.4799, 0.2858, 0.7969], ["O", 0.5505, 0.0408, 0.5913], ["O", 0.9374, 0.4348, 0.8557], ["Ti", 0.2336, 0.5389, 0.9397], ["O", 0.1633, 0.3127, 0.5936], ["Sr", 0.644, 0.9291, 0.6204], ["Ti", 0.7362, 0.9208, 0.8772], ["Sr", 0.2331, 0.9135, 0.6759], ["O", 0.1927, 0.5373, 0.7745], ["O", 0.9663, 0.1776, 0.7357], ["O", 0.7679, 0.2712, 0.9152], ["O", 0.9055, 0.4861, 0.8018], ["Sr", 0.2452, 0.1004, 0.8776], ["O", 0.5427, 0.0395, 0.9622], ["Sr", 0.5063, 0.8806, 0.6968], ["Ti", 0.8432, 0.1903, 0.6534], ["Sr", 0.3003, 0.202, 0.7064], ["O", 0.5956, 0.5191, 0.7733], ["O", 0.3486, 0.1677, 0.6518], ["O", 0.3548, 0.683, 0.9611], ["Ti", 0.2953, 0.9016, 0.8375], ["Ti", 0.3528, 0.6679, 0.6305], ["Sr", 0.6771, 0.0947, 0.8108], ["O", 0.8248, 0.3886, 0.9735], ["Sr", 0.3789, 0.3639, 0.6218], ["O", 0.7091, 0.844, 0.9632], ["Sr", 0.0529, 0.7434, 0.7972], ["O", 0.5709, 0.7638, 0.8878], ["O", 0.6311, 0.4871, 0.6344], ["Sr", 0.5132, 0.5995, 0.7354], ["O", 0.3038, 0.6505, 0.5947], ["Sr", 0.8925, 0.3323, 0.7599], ["O", 0.3755, 0.1892, 0.5913], ["O", 0.8267, 0.6435, 0.5901], ["Sr", 0.6004, 0.56, 0.873], ["Sr", 0.04, 0.4151, 0.613], ["O", 0.8133, 0.7774, 0.6314], ["O", 0.682, 0.8004, 0.7089], ["Sr", 0.6392, 0.382, 0.74], ["Sr", 0.5699, 0.2663, 0.9455], ["O", 0.8912, 0.4819, 0.7241], ["Ti", 0.9789, 0.8153, 0.6086], ["O", 0.0089, 0.2295, 0.6686], ["O", 0.8709, 0.1418, 0.6211], ["Sr", 0.3226, 0.6754, 0.8768], ["O", 0.4309, 0.3273, 0.8541], ["O", 0.7285, 0.0655, 0.8616], ["O", 0.9294, 0.8649, 0.787], ["O", 0.4041, 0.9729, 0.8084], ["O", 0.4183, 0.1856, 0.9104], ["Sr", 0.9364, 0.2584, 0.8837], ["Sr", 0.963, 0.7579, 0.8724], ["Ti", 0.6668, 0.6393, 0.6108], ["Ti", 0.2967, 0.3575, 0.8416], ["O", 0.2498, 0.286, 0.8087], ["O", 0.08, 0.7775, 0.9635], ["Sr", 0.0746, 0.1129, 0.6298], ["Sr", 0.5788, 0.2717, 0.673], ["O", 0.8442, 0.0082, 0.9062], ["Ti", 0.8142, 0.4443, 0.8332], ["O", 0.1486, 0.3869, 0.9629]]}, "definitions": "The barrier for holes is the channel's valence edge less the insulator's, and that for electrons is the insulator's conduction edge less the channel's. By our own rule, the glass's valence edge passes over one filled level for every 20 anions, which in oxides usually puts it 0.2 to 0.7 eV under the highest, and with nitrogen can put it further. Its conduction edge passes over up to as many empty levels that are spread over fewer than ten atoms.", "run_times": ["r²SCAN and HSE06 on the channel's crystal (4 atoms): 11 s on 16 vCPUs (Intel Xeon).", "melt, quench and vibrations of the glass with PET-MAD, 6 runs (99 atoms): 885 to 2,100 s each on 4 vCPUs (AMD EPYC, Intel Xeon).", "r²SCAN relaxation of the glass in the DFT code, 6 runs (99 atoms): 234 to 1,157 s each on 16 vCPUs (AMD EPYC, Intel Xeon).", "levels of the glass in the DFT code, once with HSE06 and twice with dielectric-dependent PBE0, 6 runs (99 atoms): 271 to 431 s each on 16 vCPUs (AMD EPYC).", "melt and quench of the insulator on the channel with PET-MAD, 10 runs (287 atoms): 974 to 1,603 s each on 16 vCPUs (AMD EPYC, Intel Xeon).", "r²SCAN relaxation of the stack in the DFT code, 10 runs (377 atoms): 623 to 3,344 s each on 16 vCPUs (AMD EPYC, Intel Xeon)."]}